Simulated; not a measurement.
{"formula": "RbFeMo2O8", "space_group": "P-3", "property": "magnetic ground state among collinear orders", "method": {"name": "r²SCAN+U (U = 2.5 eV on Fe and 2.7 eV on Mo)", "program": "dft", "known_error": "On oxides and halides with a U in our tests, it told rightly whether a magnet has a net moment or is an antiferromagnet in 158 of 184, missed measured ordered moments by 0.3 μB on average, and gave an order to 10 of 11 that really have none. Its competing phases and elements may have used one too. Put on one zero, their energies agreed within 0.13 meV per atom in nine of ten, but about one magnetic run in fifty ended in another state."}, "notes": ["The moments are spins alone, and a site's is that within a sphere whose radius is about 0.4 of its atom's shortest bond.", "A label such as O2 counts that element's sites, in the structure's order.", "In our tests on oxides, the gap in r²SCAN with a U missed measured ones by 0.5 eV on average, and was about as often too wide as too narrow.", "The nearest spins form triangles, whose three spins can't all be opposed. So a non-collinear order, which this search leaves out, may be lower."], "caution": "Some of these results are doubtful; see the notes after them.", "values": {"magnetic_order": "antiferromagnetic", "kind_of_order_is_decided_in_this_method": true, "net_moment_μB_per_formula_unit": 0.0, "site_moments_μB": {"Fe": [4.05, -4.05], "O2": [0.06, -0.06]}, "list_of_orders": [{"order": "the ground state's order (spins opposed in 2/3 of the Fe–Fe pairs at 5.60 Å and all at 7.58 Å)", "energy_meV_per_magnetic_atom": -1.8}, {"order": "spins opposed in 2/3 of the Fe–Fe pairs at 5.60 Å and none at 7.58 Å", "energy_meV_per_magnetic_atom": -1.8}, {"order": "spins opposed in none of the Fe–Fe pairs at 5.60 Å and all at 7.58 Å", "energy_meV_per_magnetic_atom": 0.0}, {"order": "parallel spins", "energy_meV_per_magnetic_atom": 0}]}, "structure": {"cell": {"a": 5.603, "c": 7.579}, "sites": [["Rb", "1a", 0, 0, 0], ["Fe", "1b", 0, 0, 0.5], ["Mo", "2d", "1/3", "2/3", 0.2726], ["O", "2d", "1/3", "2/3", 0.0454], ["O", "6g", 0.1014, 0.3242, 0.3443]], "relaxed_in": "r²SCAN+U (U = 2.5 eV on Fe and 2.7 eV on Mo)", "starting_structure": "a calculated one from the Materials Project"}, "measured": ["The measured magnetic order is antiferromagnetic, in a chiral 120° pattern, at low temperature (quoted by Amuneke et al., Chemistry of Materials, 2014).", "The measured ordered moment of its Fe atoms is 3.9 μB (quoted by Amuneke et al., Chemistry of Materials, 2014).", "A real order can be non-collinear, or repeat over a longer distance than any of the few arrangements that are calculated.", "An ordered moment that is measured by neutrons includes the orbital part, and in an antiferromagnet is lowered by zero-point fluctuations of the spins, while a calculated one is the spin within a sphere."], "ground_state": {"method": "r²SCAN+U", "program": "dft", "energy_above_hull_meV_per_atom": 0}, "notes_on_the_results": {"notes": ["By their coarse meshes of k-points, the list's energies can be several meV off.", "Spins are opposed in 2/3 of the Fe–Fe pairs at 5.60 Å and in all at 7.58 Å. The spins form alternating (011) layers, 4.1 Å apart.", "This is the lowest state found from five collinear starts. The list's distances and energies, per Fe, are from rougher runs with fewer k-points, on the structure relaxed from parallel spins. With the full k-points, and relaxed only where that promised a gain, this state lies 1.8 meV per Fe below parallel spins. Relaxing this order promised next to no gain, so its structure is the one to which the parallel start relaxed. The list leaves out the state without moments, which lies at +3073."]}}